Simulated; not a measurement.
{"formula": "Nb4Ga2CN", "space_group": "P-3m1", "property": "relaxed structure and formation energy", "method": {"name": "r²SCAN", "program": "dft", "known_error": "On alloys and other crystals with few anions or none in our tests, it missed measured formation enthalpies by 0.05 eV per atom and volumes by 1.5% on average. Its competing phases and elements may have used any of our builds. Put on one zero, their energies agreed within 0.13 meV per atom in nine of ten, but about one magnetic run in fifty ended in another state."}, "notes": ["A learned potential took the relaxation's first steps, and DFT finished it. No distortion of lower symmetry was looked for, except any that an order of spins or orbitals brings, so the crystal may be unstable against one.", "The hull is built from a list of measured and predicted phases of these elements, in the same method. Most of those were relaxed by a learned potential and then loosely by DFT, which in a few left the potential's cell as it was.", "In our tests the cohesive energies of 22 transition metals missed by 0.4 eV per atom on average, and a compound carries its elements' errors in proportion.", "The states at the Fermi level are averaged over about 0.1 eV.", "A label such as Nb1 counts that element's sites, in the structure's order.", "The formation energy is relative to bcc Nb, α-Ga, graphite and N₂ molecules.", "Our list of phases has no other structure of this formula, so none was compared."], "values": {"formation_energy_eV_per_atom": -0.687, "energy_above_hull_meV_per_atom": 58, "cohesive_energy_eV_per_atom": 6.16, "band_gap_eV": 0.0, "states_at_fermi_level_per_eV_per_atom": 0.33, "unenhanced_sommerfeld_coefficient_mJ_per_K2_per_mol_of_atoms": 0.77, "density_g_per_cm3": 7.89, "volume_Å3_per_atom": 14.13, "magnetic_order": "none", "dimensions_of_bonding": 3, "is_polar": false, "nearest_neighbours_Å": {"Nb–C": 2.17, "Nb–N": 2.21, "Nb–Ga": 2.81}, "neighbours": {"Nb1": "3 C at 2.17 Å, 3 Ga at 2.83 Å and 9 Nb (6 at 3.06 and 3 at 3.08 Å)", "Nb2": "3 N at 2.21 Å, 3 Ga at 2.81 Å and 9 Nb (6 at 3.06 and 3 at 3.20 Å)", "Ga": "6 Nb (3 at 2.81 and 3 at 2.83 Å) and 6 Ga at 3.06 Å [anticuboctahedron]", "C": "6 Nb at 2.17 Å [CNb₆ octahedron]", "N": "6 Nb at 2.21 Å [NNb₆ octahedron]"}, "lowest_mixture_of_other_formulas": [{"formula": "Nb2GaC", "space_group": "P6_3/mmc", "share_of_atoms": 0.5, "formation_energy_eV_per_atom": -0.604, "structure_is_from": "the Materials Project"}, {"formula": "NbN", "space_group": "P-62m", "share_of_atoms": 0.227, "formation_energy_eV_per_atom": -1.338, "structure_is_by_analogy": true}, {"formula": "Nb10Ga6N", "space_group": "P-31m", "share_of_atoms": 0.195, "formation_energy_eV_per_atom": -0.571, "structure_is_by_analogy": true}, {"formula": "Nb5Ga13", "space_group": "Cmmm", "share_of_atoms": 0.078, "formation_energy_eV_per_atom": -0.363, "structure_is_from": "the Materials Project"}], "energy_above_that_mixture_meV_per_atom": 58}, "structure": {"cell": {"a": 3.056, "c": 13.979}, "sites": [["Nb", "2d", "1/3", "2/3", 0.0901], ["Nb", "2d", "1/3", "2/3", 0.4046], ["Ga", "2d", "1/3", "2/3", 0.7516], ["C", "1a", 0, 0, 0], ["N", "1b", 0, 0, 0.5]], "relaxed_in": "r²SCAN", "before_relaxation": {"source": "a calculated one from the Open Quantum Materials Database", "space_group": "P-3m1", "cell": {"a": 3.147, "c": 13.544}, "sites": [["Nb", "2d", "1/3", "2/3", 0.0903], ["Nb", "2d", "1/3", "2/3", 0.4111], ["Ga", "2d", "1/3", "2/3", 0.7494], ["C", "1a", 0, 0, 0], ["N", "1b", 0, 0, 0.5]]}}, "notes_on_the_results": {"notes": ["Through its 3 C, Nb1 shares edges with 3 Nb, and corners with 9 Nb (Nb–C–Nb 90 to 180°). Through its 3 N, Nb2 shares edges with 3 Nb, and corners with 9 Nb (Nb–N–Nb 87 to 180°). That count leaves out Ga.", "No lower state came from starting with parallel spins."]}, "run_times": {"relaxation_and_ground_state": ["The learned potential PET-MAD, first guess at the structure, which DFT may not use (8 atoms): 12 s on 4 vCPUs (AMD EPYC).", "r²SCAN single point, 5 runs (8 atoms): from 6 s (288 k-points, light settings) to 13 s (972 k-points) on 4 vCPUs (AMD EPYC), summing to 51 s.", "r²SCAN relaxation, 2 runs (8 atoms): 8 s (432 k-points, 7 steps) and 14 s (972 k-points, 8 steps) on 16 vCPUs (AMD EPYC).", "r²SCAN single point with band energies (8 atoms, 441 k-points, bands at 192 k-points): 17 s on 4 vCPUs (AMD EPYC).", "Together these used 11 vCPU-minutes."]}}